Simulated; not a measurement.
{"formula": "Co3MnO8", "space_group": "P6_3mc", "property": "band gap", "method": {"name": "HSE06, without phonons or spin–orbit coupling", "program": "dft", "known_error": "In our tests on 44 magnetic insulators of 3d metals, HSE06 missed the measured gap, mostly an edge of absorption, by 0.7 eV on average, and was usually too wide."}, "notes": ["HSE06's band edges were sought on its k-mesh, at points where the ground state's bands lie at or near their edges, and where its own levels pointed to a narrower gap. So a place that symmetry doesn't fix is usually taken from those bands, and is only rough.", "Coordinates of k are in the reciprocal axes of the conventional cell.", "The remaining notes are on the crystal's structure and ground state.", "r²SCAN+U can choose the wrong magnetic order, or give one to a crystal that really has none."], "structure": {"cell": {"a": 5.559, "c": 8.557}, "sites": [["Co", "6c", 0.1673, 0.8327, 0], ["Mn", "2b", "1/3", "2/3", 0.2747], ["O", "2a", 0, 0, 0.1122], ["O", "2b", "1/3", "2/3", 0.8881], ["O", "6c", 0.1651, 0.8349, 0.3943], ["O", "6c", 0.4808, 0.5192, 0.1285]], "relaxed_in": "r²SCAN+U (U = 2.3 eV on Co and 1.7 eV on Mn)", "starting_structure": "a calculated one from the Materials Project"}, "values": {"band_gap_eV": 2.44, "gap_type": "indirect", "valence_top_at": "near k = (0.24, 0, 0.22)", "conduction_bottom_at": "A", "least_direct_gap_eV": 2.51, "least_direct_gap_at": "K", "sizes_of_the_largest_moments_within_atomic_spheres_μB": {"Mn": 2.66, "Co": 0.91, "O": 0.12}}, "ground_state": {"method": "r²SCAN+U", "program": "dft", "energy_above_hull_meV_per_atom": 153, "band_gap_eV": 1.34, "magnetic_order": "antiferromagnetic"}, "run_times": {"this_property": ["HSE06 single point with band energies, 2 runs (24 atoms, 48 k-points, spin-polarised): 2.1 min (bands at 1 k-point) and 2.6 min (bands at 4 k-points) on 16 vCPUs (AMD EPYC)."]}}